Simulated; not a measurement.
{"formula": "Pd2AgBi", "space_group": "P4/mmm", "property": "relaxed structure and formation energy", "method": {"name": "r²SCAN", "program": "dft", "known_error": "On compounds other than oxides and halides in our tests, it missed measured formation enthalpies by 0.06 eV per atom and volumes by 1.6% on average. Its competing phases and elements may have used any of our builds. Put on one zero, their energies agreed within 0.13 meV per atom in nine of ten, but about one magnetic run in fifty ended in another state."}, "notes": ["A learned potential took the relaxation's first steps, and DFT finished it. No distortion of lower symmetry was looked for, except any that an order of spins or orbitals brings, so the crystal may be unstable against one.", "The values with spin–orbit coupling rest on a further run, with no atom moved. All the others leave it out. In our tests on four compounds of Pb, formation energies lay 0.12 eV per atom below measured enthalpies on average without the coupling, and 0.03 below with it.", "The hull is built from a list of measured and predicted phases of these elements, in the same method. Most of those were relaxed by a learned potential and then loosely by DFT, which in a few left the potential's cell as it was.", "In our tests the cohesive energies of 22 transition metals missed by 0.4 eV per atom on average, and a compound carries its elements' errors in proportion.", "Without spin–orbit coupling, which lowers free atoms of Tl, Pb, Bi and Po, the cohesive energy is too high.", "The states at the Fermi level are averaged over about 0.1 eV.", "The formation energy is relative to fcc Pd (ferromagnetic in r²SCAN, unlike the real metal; the moments lower that metal by about 10 meV per Pd atom), fcc Ag and rhombohedral Bi."], "values": {"formation_energy_eV_per_atom": -0.136, "energy_above_hull_meV_per_atom": 71, "cohesive_energy_eV_per_atom": 3.47, "band_gap_eV": 0.0, "states_at_fermi_level_per_eV_per_atom": 0.33, "unenhanced_sommerfeld_coefficient_mJ_per_K2_per_mol_of_atoms": 0.78, "density_g_per_cm3": 11.97, "volume_Å3_per_atom": 18.36, "magnetic_order": "none", "formation_energy_with_spin_orbit_eV_per_atom": -0.089, "band_gap_with_spin_orbit_eV": 0.0, "states_at_fermi_level_with_spin_orbit_per_eV_per_atom": 0.33, "dimensions_of_bonding": 3, "is_polar": false, "nearest_neighbours_Å": {"Pd–Ag": 2.86, "Pd–Bi": 2.92}, "neighbours": {"Pd": "4 Ag at 2.86 Å, 2 Pd at 2.91 and 3.16 Å and 4 Bi at 2.92 Å", "Ag": "8 Pd at 2.86 Å and 2 Bi at 3.03 Å", "Bi": "8 Pd at 2.92 Å and 2 Ag at 3.03 Å"}, "shortest_distances_of_other_pairs_Å": {"Ag–Ag": 3.48, "Bi–Bi": 3.48}, "lowest_mixture_of_other_formulas": [{"formula": "Pd5Bi2", "space_group": "C2/m", "share_of_atoms": 0.389, "formation_energy_eV_per_atom": -0.256, "structure_is_from": "the Materials Project"}, {"formula": "PdAg3", "space_group": "P4/mmm", "share_of_atoms": 0.333, "formation_energy_eV_per_atom": -0.075, "structure_is_by_analogy": true}, {"formula": "PdBi", "space_group": "P6_3/mmc", "share_of_atoms": 0.278, "formation_energy_eV_per_atom": -0.298, "structure_is_from": "the Materials Project"}], "energy_above_that_mixture_meV_per_atom": 71}, "structure": {"cell": {"a": 3.479, "c": 6.069}, "sites": [["Pd", "2g", 0, 0, 0.2395], ["Ag", "1c", 0.5, 0.5, 0], ["Bi", "1d", 0.5, 0.5, 0.5]], "relaxed_in": "r²SCAN", "before_relaxation": {"source": "a calculated one from the Alexandria database", "space_group": "P4/mmm", "cell": {"a": 3.522, "c": 6.095}, "sites": [["Pd", "2g", 0, 0, 0.2408], ["Ag", "1c", 0.5, 0.5, 0], ["Bi", "1d", 0.5, 0.5, 0.5]]}}, "notes_on_the_results": {"notes": ["Another structure of this formula, one from the Materials Project in space group Fm-3m, lies 55 meV per atom below the crystal. That structure has a formation energy of −0.191 eV per atom and 18.2 Å³ per atom, and is listed with 4 atoms in its primitive cell. On its own mesh of k-points, that structure's gap is zero in r²SCAN.", "No lower state came from starting with parallel spins."]}, "run_times": {"relaxation_and_ground_state": ["The learned potential PET-MAD, first guess at the structure, which DFT may not use (4 atoms): 12 s on 4 vCPUs (AMD EPYC).", "r²SCAN single point, 4 runs (4 atoms): from 5 s to 10 s (both of those: 392 k-points, spin-polarised, light settings) on 4 vCPUs (Intel Xeon), summing to 30 s.", "r²SCAN relaxation (4 atoms, 486 k-points, 6 steps): 15 s on 4 vCPUs (Intel Xeon).", "r²SCAN relaxation (4 atoms, 2,800 k-points, 4 steps): 8 s on 16 vCPUs (Intel Xeon).", "r²SCAN single point with band energies (4 atoms, 576 k-points, bands at 269 k-points): 14 s on 4 vCPUs (Intel Xeon).", "r²SCAN single point with density of states (4 atoms, 2,000 k-points): 22 s on 4 vCPUs (Intel Xeon).", "r²SCAN+SOC single point with density of states (4 atoms, 2,000 k-points): 31 s on 16 vCPUs (Intel Xeon).", "Together these used 17 vCPU-minutes."]}}